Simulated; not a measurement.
{"formula": "ZrRhAuZn", "space_group": "I-4m2", "property": "plasma frequency and Fermi velocity", "method": {"name": "r²SCAN", "program": "The DFT code and BoltzTraP2 26.3.1", "known_error": "In our tests on 28 metals, its plasma frequencies missed the measured ones by 13% in the median and were mostly too high, most of all in the magnets Fe and FeSn, at 1.7 and 2.6 times the measured."}, "notes": ["BoltzTraP2 interpolated the bands from 5169 irreducible k-points. The sums over the Fermi surface are at 300 K, without spin–orbit coupling. The plasma frequency is Drude's, unscreened. All electrons are taken to have one mean free path λ, which isn't calculated. Correlations that make electrons heavier are left out."], "values": {"plasma_frequency_eV": 1.9, "rms_fermi_velocity_1e5_m_per_s": 3.69, "resistivity_times_mean_free_path_1e-16_ohm_m2": 61.8, "lowest_plasma_frequency_eV": 1.73, "highest_plasma_frequency_eV": 1.98, "resistivity_times_mean_free_path_along_best_axis_1e-16_ohm_m2": 60.3, "resistivity_times_mean_free_path_along_worst_axis_1e-16_ohm_m2": 62.5}, "structure": {"cell": {"a": 4.075, "c": 7.856}, "sites": [["Zr", "2a", 0, 0, 0], ["Rh", "2c", 0, 0.5, 0.25], ["Au", "2d", 0, 0.5, 0.75], ["Zn", "2b", 0, 0, 0.5]], "relaxed_in": "r²SCAN", "starting_structure": "a calculated one from the Alexandria database"}, "ground_state": {"method": "r²SCAN", "program": "dft", "energy_above_hull_meV_per_atom": 78, "magnetic_order": "none"}, "notes_on_the_results": {"notes": ["The plasma frequency is 1.98 eV in the ab plane and 1.73 along c, with a root mean square of 1.90. On their own k-mesh, these sums have 0.17 states per eV and atom at the Fermi level.", "The resistivity times λ is 62.5 × 10⁻¹⁶ Ω m² in the ab plane and 60.3 along c, with a harmonic mean of 61.8.", "The remaining notes are on the crystal's structure and ground state.", "Spin–orbit coupling takes the ground state's density of states at the Fermi level from 0.19 to 0.12 per eV per atom."]}, "run_times": {"this_property": ["r²SCAN single point with band energies, 7 runs (4 atoms, 800 k-points): from 27 s (bands at 105 k-points) to 52 s (bands at 657 k-points) on 4 vCPUs (Intel Xeon), summing to 4.6 min.", "r²SCAN single point with band energies, 4 runs (4 atoms, 800 k-points): from 15 s (bands at 1,723 k-points) to 18 s (bands at 1,881 k-points) on 16 vCPUs (AMD EPYC), summing to 64 s.", "BoltzTraP2, band interpolation and Boltzmann transport, 4 runs (4 atoms): from 6 s (4 bands, 105 irreducible k-points) to 27 s (5 bands, 1,881 irreducible k-points) on 4 vCPUs (AMD EPYC), summing to 52 s.", "BoltzTraP2, band interpolation and Boltzmann transport (4 atoms, 5 bands, 5,169 irreducible k-points): 2.1 min on 32 vCPUs (AMD EPYC).", "Together these used 1.8 vCPU-hours."]}}